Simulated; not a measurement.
{"formula": "Ba3Ga5", "space_group": "P6_3/mmc", "property": "relaxed structure and formation energy", "method": {"name": "r²SCAN", "program": "dft", "known_error": "On alloys and other crystals with few anions or none in our tests, it missed measured formation enthalpies by 0.05 eV per atom and volumes by 1.5% on average. Its competing phases and elements may have used any of our builds. Put on one zero, their energies agreed within 0.13 meV per atom in nine of ten, but about one magnetic run in fifty ended in another state."}, "notes": ["A learned potential took the relaxation's first steps, and DFT finished it. No distortion of lower symmetry was looked for, except any that an order of spins or orbitals brings, so the crystal may be unstable against one.", "The hull is built from a list of measured and predicted phases of these elements, in the same method. Most of those were relaxed by a learned potential and then loosely by DFT, which in a few left the potential's cell as it was.", "The states at the Fermi level are averaged over about 0.1 eV.", "A label such as Ba1 counts that element's sites, in the structure's order.", "The formation energy is relative to bcc Ba and α-Ga."], "caution": "Some of these results are doubtful; see the notes after them.", "structure": {"cell": {"a": 6.113, "c": 13.705}, "sites": [["Ba", "2a", 0, 0, 0], ["Ba", "4f", "1/3", "2/3", 0.1221], ["Ga", "4f", "1/3", "2/3", 0.6266], ["Ga", "6h", 0.8583, 0.7166, 0.25]], "relaxed_in": "r²SCAN", "before_relaxation": {"source": "a calculated one, made by putting other elements into a structure from the Materials Project or the Crystallography Open Database and relaxing it with the learned potential PET-OMat", "space_group": "P6_3/mmc", "cell": {"a": 6.012, "c": 14.538}, "sites": [["Ba", "2a", 0, 0, 0], ["Ba", "4f", "1/3", "2/3", 0.1248], ["Ga", "4f", "1/3", "2/3", 0.6146], ["Ga", "6h", 0.8474, 0.6948, 0.25]]}}, "values": {"formation_energy_eV_per_atom": -0.516, "energy_above_hull_meV_per_atom": 40, "cohesive_energy_eV_per_atom": 3.05, "band_gap_eV": 0.0, "states_at_fermi_level_per_eV_per_atom": 0.37, "unenhanced_sommerfeld_coefficient_mJ_per_K2_per_mol_of_atoms": 0.88, "density_g_per_cm3": 5.7, "volume_Å3_per_atom": 27.72, "magnetic_order": "none", "dimensions_of_bonding": 3, "is_polar": false, "nearest_neighbours_Å": {"Ga–Ga": 2.6, "Ba–Ga": 3.41}, "neighbours": {"Ba1": "12 Ga (6 at 3.74 and 6 at 3.93 Å) and 6 Ba at 3.91 Å", "Ba2": "10 Ga (1 at 3.41 and 9 at 3.53 Å) and 4 Ba (1 at 3.50 and 3 at 3.91 Å)", "Ga1": "3 Ga at 2.64 Å and 7 Ba (1 at 3.41, 3 at 3.53 and 3 at 3.93 Å) [1 more Ga at 3.38 Å]", "Ga2": "4 Ga (2 at 2.60 and 2 at 2.64 Å) and 6 Ba (4 at 3.53 and 2 at 3.74 Å) [2 more Ga at 3.51 Å]"}, "lowest_mixture_of_other_formulas": [{"formula": "BaGa2", "space_group": "P6/mmm", "share_of_atoms": 0.656, "formation_energy_eV_per_atom": -0.577, "structure_is_from": "the Materials Project"}, {"formula": "Ba5Ga6", "space_group": "P6_3/mcm", "share_of_atoms": 0.344, "formation_energy_eV_per_atom": -0.515, "structure_is_from": "the Materials Project"}], "energy_above_that_mixture_meV_per_atom": 40}, "notes_on_the_results": {"notes": ["Learned potentials relaxed some other structures of this formula and put them higher, and DFT didn't calculate them, so one may still be lower.", "No lower state came from starting with parallel or opposed spins."]}, "run_times": {"relaxation_and_ground_state": ["The learned potential PET-MAD, first guess at the structure, which DFT may not use (16 atoms): 15 s on 4 vCPUs (AMD EPYC).", "r²SCAN single point, 3 runs (16 atoms): from 12 s (108 k-points, light settings) to 43 s (32 k-points, spin-polarised) on 4 vCPUs (Intel Xeon), summing to 78 s.", "r²SCAN single point, 6 runs (16 atoms): from 7 s to 13 s (both of those: 108 k-points, spin-polarised, light settings) on 16 vCPUs (AMD EPYC), summing to 58 s.", "r²SCAN single point (16 atoms, 108 k-points, spin-polarised, light settings): 3 s on one H100 GPU.", "r²SCAN relaxation (16 atoms, 147 k-points, 7 steps): 24 s on 16 vCPUs (AMD EPYC).", "r²SCAN single point with band energies (16 atoms, 147 k-points, bands at 72 k-points): 31 s on 4 vCPUs (Intel Xeon 6975P-C).", "Together these used 30 vCPU-minutes and 3 s of an H100."]}}